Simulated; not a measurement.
{"formula": "Sc2MoRh5B2", "space_group": "P4/mbm", "property": "relaxed structure and formation energy", "method": {"name": "r²SCAN", "program": "dft", "known_error": "On alloys and other crystals with few anions or none in our tests, it missed measured formation enthalpies by 0.05 eV per atom and volumes by 1.5% on average. Its competing phases and elements may have used any of our builds. Put on one zero, their energies agreed within 0.13 meV per atom in nine of ten, but about one magnetic run in fifty ended in another state."}, "notes": ["A learned potential took the relaxation's first steps, and DFT finished it. No distortion of lower symmetry was looked for, except any that an order of spins or orbitals brings, so the crystal may be unstable against one.", "The hull is built from a list of measured and predicted phases of these elements, in the same method. Most of those were relaxed by a learned potential and then loosely by DFT, which in a few left the potential's cell as it was.", "In our tests the cohesive energies of 22 transition metals missed by 0.4 eV per atom on average, and a compound carries its elements' errors in proportion.", "The states at the Fermi level are averaged over about 0.1 eV.", "A label such as Rh1 counts that element's sites, in the structure's order.", "Our list of phases has no other structure of this formula, so none was compared."], "values": {"formation_energy_eV_per_atom": -0.68, "energy_above_hull_meV_per_atom": 103, "cohesive_energy_eV_per_atom": 6.01, "band_gap_eV": 0.0, "states_at_fermi_level_per_eV_per_atom": 0.62, "unenhanced_sommerfeld_coefficient_mJ_per_K2_per_mol_of_atoms": 1.47, "density_g_per_cm3": 8.85, "volume_Å3_per_atom": 13.55, "magnetic_order": "none", "dimensions_of_bonding": 3, "is_polar": false, "nearest_neighbours_Å": {"Rh–B": 2.17, "Mo–Rh": 2.68, "Sc–B": 2.7}, "neighbours": {"Sc": "3 B (1 at 2.70 and 2 at 2.85 Å), 10 Rh (2 at 2.80, 4 at 2.86 and 4 at 2.95 Å), 2 Sc at 3.05 Å and 2 Mo at 3.48 Å", "Mo": "8 Rh at 2.68 Å, 2 Mo at 3.05 Å and 4 Sc at 3.48 Å", "Rh1": "4 B at 2.22 Å, 6 Rh (4 at 2.70 and 2 at 3.05 Å) and 4 Sc at 2.80 Å", "Rh2": "2 B at 2.17 Å (89° apart), 2 Mo at 2.68 Å, 6 Rh at 2.70 to 3.12 Å and 4 Sc (2 at 2.86 and 2 at 2.95 Å)", "B": "6 Rh (4 at 2.17 and 2 at 2.22 Å) and 3 Sc (1 at 2.70 and 2 at 2.85 Å)"}, "lowest_mixture_of_other_formulas": [{"formula": "Sc2Rh6B", "space_group": "Fm-3m", "share_of_atoms": 0.6, "formation_energy_eV_per_atom": -0.808, "structure_is_from": "OQMD"}, {"formula": "MoB", "space_group": "I4_1/amd", "share_of_atoms": 0.2, "formation_energy_eV_per_atom": -0.525, "structure_is_from": "the Materials Project"}, {"formula": "Sc3Rh5B2", "space_group": "P4/mbm", "share_of_atoms": 0.167, "formation_energy_eV_per_atom": -0.943, "structure_is_from": "the Materials Project"}, {"formula": "ScRh", "space_group": "Pm-3m", "share_of_atoms": 0.033, "formation_energy_eV_per_atom": -1.075, "structure_is_from": "the Materials Project"}], "energy_above_that_mixture_meV_per_atom": 103}, "structure": {"cell": {"a": 9.433, "c": 3.045}, "sites": [["Sc", "4g", 0.1763, 0.6763, 0], ["Mo", "2a", 0, 0, 0], ["Rh", "2c", 0, 0.5, 0.5], ["Rh", "8j", 0.0713, 0.223, 0.5], ["B", "4g", 0.3789, 0.8789, 0]], "relaxed_in": "r²SCAN", "before_relaxation": {"source": "a guess, made by putting other elements into a known structure and scaling its cell", "space_group": "P4/mbm", "cell": {"a": 9.551, "c": 3.128}, "sites": [["Sc", "4g", 0.1753, 0.6753, 0], ["Mo", "2a", 0, 0, 0], ["Rh", "2c", 0, 0.5, 0.5], ["Rh", "8j", 0.0707, 0.2196, 0.5], ["B", "4g", 0.378, 0.878, 0]]}}, "notes_on_the_results": {"notes": ["The formation energy is relative to hcp Sc (ferromagnetic in r²SCAN, unlike the real metal; the moments lower that metal by about 40 meV per Sc atom), bcc Mo, fcc Rh and α-rhombohedral B.", "Weak moments appear on a coarse mesh of k-points, but not on the finest."]}, "run_times": {"relaxation_and_ground_state": ["The learned potential PET-MAD, first guess at the structure, which DFT may not use (20 atoms): 17 s on 4 vCPUs (Intel Xeon).", "r²SCAN single point, 5 runs (20 atoms): from 21 s (32 k-points, spin-polarised) to 66 s (112 k-points, spin-polarised, light settings) on 4 vCPUs (Intel Xeon), summing to 3.1 min.", "r²SCAN single point, 7 runs (spin-polarised): from 7 s (20 atoms, 112 k-points, light settings) to 55 s (40 atoms, 72 k-points, light settings) on 16 vCPUs, summing to 3.2 min.", "r²SCAN relaxation, 2 runs (20 atoms, 144 k-points, spin-polarised, 11 steps): 84 to 89 s each on 16 vCPUs (AMD EPYC).", "r²SCAN single point with band energies (20 atoms, 162 k-points, bands at 114 k-points): 21 s on 16 vCPUs (Intel Xeon).", "Together these used 1.9 vCPU-hours."]}}